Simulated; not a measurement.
{"defect": "interstitial H", "place": "3.8 Å inside the electrode from interface 1", "stack": "amorphous Al₂O₃ between W(110) electrodes with 6.2 more O per nm²", "series": ["Interstitial H, in a stack of amorphous Al₂O₃ between W(110) electrodes with 6.2 more O per nm², by its depth", "Interstitial H inside the electrode, for amorphous Al₂O₃ between electrodes, by the electrode"], "model": "The clean cell has 259 atoms and an area of 114 Å², with sides of 10.4 and 11.0 Å. It repeats the electrode and the oxide with no vacuum, so it's a shorted capacitor with two interfaces, whose outer planes of metal are 19.1 Å apart. The electrode is 5 atomic planes of bcc W(110). It has r²SCAN's lattice. The oxide has 7 O atoms beyond its formula for each interface. So thin a glass lies partly in layers along the electrodes. The learned potential PET-MAD melted the oxide and cooled it over 19 ps to its bulk's density, with springs that kept the electrode whole and the layers from mixing. r²SCAN took the lowest of 3 such stacks, tried 14 local disturbances on it (none of the last round lowered it by over 0.06 eV), and relaxed its atoms and period. It is one model, and a real interface has many structures. A barrier comes from a straight line through the oxide's inner potentials, extended towards the metal, though in a glass they can bend. ", "method": "Plane-wave PAW DFT, with waves that fade out about a cutoff of 510 eV and end at 561, a shifted 2×2×1 k-mesh and 0.2 eV of Gaussian smearing, extrapolated to none. The meta-GGA r²SCAN relaxed all the atoms. The screened hybrid HSE06, the meta-GGA LAK and the GGA PBEsol are single points on its structures. Each functional's last run had a search for lower electronic states, and a free spin unless a note says otherwise. A hybrid gives the oxide the widest gap of these, and is the least suited to the metal. The learned potential PET-MAD tried it in 14 voids of this region, and relaxed 21 more starts around the best. r²SCAN relaxed 5 of the resulting forms. Before r²SCAN's lowest form was chosen, another learned potential relaxed 64 distortions of the best so far, and r²SCAN relaxed 3 of the new forms that it gave. The lattice is the clean stack's. Every formation energy includes r²SCAN's step to a 4×4×1 mesh, which is −0.02 eV. The oxide's band edges are its bulk's in the same functional, lined up by the potential at its inner atoms. A glass's lie in the tails of its bands. The cell is neutral, so any charge on the defect comes from the electrodes, whose Fermi level sets it. Every value is for this cell's 8.8 × 10¹³ defects per cm², with no correction to a lone defect. Inside the oxide that density favours smaller charges, lowers a positive defect's levels and raises a negative one's. No value has vibrations or temperature.", "known_errors": "Against 10 measured barriers for electrons, in stacks with stoichiometric interfaces, HSE06 was 1.34 eV off on average (42% of their size), mostly too low. That failed our check, as it did no better between like cases than predicting no change. Against 8 measured barriers for electrons, in stacks with oxidised interfaces, HSE06 was 0.80 eV off on average (25% of their size), mostly too low. That failed our check, as it did no better between like cases than predicting no change. A defect's shift of the barrier had the measured sign in 9 of 9 cases in HSE06, as a median over sites, though 7 of those medians were under 0.1 eV. No formation energy or size of a shift was checked. Where this model's barriers differ from a real gate's, a defect inside the oxide can take another charge there, and its energy differs by about its charge times that. In r²SCAN, doubling the cell's area (at one k-point) lowered the formation energies of charged defects inside the oxide by 0.07 to 0.21 eV in HfO₂ (four cases, averaging 3.5% of their mean size) and by 0.4 to 0.5 eV in SiO₂ (three, 23%). It moved two in amorphous Al₂O₃ by −0.1 and +0.7 eV, the second of which had rebuilt the small cell's glass, and two at an interface by up to 0.06 eV. A harder search, from other random starts, agreed within 0.02 eV in 22 of 23 sampled cases, and lowered one O vacancy in a glass by 1.4 eV (23%). Both used only PET-MAD. Further starts from another learned potential lowered 5 of 50 cases by over 0.1 eV, by a median of 0.4 eV (19%) and up to 4.8, and the method says whether this case had those. No search annealed, so a lower form can still be missed, above all in a glass.", "notes": ["In LAK the program warned that some Bader basins are unstable, as they can be in a metal, so those atoms' charges are less sure."], "conventions": "A formation energy exchanges atoms with H₂ molecules. Edges and peaks count from the Fermi level, and the near atoms' places from the defect, with z rising through the oxide from interface 1 to 2. The barrier runs from the Fermi level to the oxide's conduction edge. The bands' shift fades towards a far electrode because the two are shorted. The barrier's shift follows that of the bands back to the nearer interface, and a positive one raises the electrode's effective work function.", "formation_energy_eV": {"HSE06": 0.76, "LAK": 0.94, "r²SCAN": 0.79, "PBEsol": 0.59}, "electron_barrier_of_the_clean_interface_eV": {"HSE06": 1.41, "LAK": 1.11, "r²SCAN": 1.11, "PBEsol": 0.68}, "shift_of_that_barrier_eV": {"HSE06": 0.02, "LAK": 0.02, "r²SCAN": 0.02, "PBEsol": 0.02}, "agreement_of_the_functionals": {"formation_energy": "the same sign in all, with a spread of 0.35 eV, or 45% of its mean size", "shift_of_the_barrier": "within 0.02 eV of zero in all, with a spread of 0.00 eV"}, "relaxed_structure": {"r²SCAN": {"bonds_angstrom": {"H260": {"W58": 1.85, "W43": 1.85, "W38": 1.85, "W39": 1.86}}, "largest_move_of_a_host_atom_angstrom": {"within 5 Å": 0.08, "beyond": 0.01}, "near_atoms_angstrom": {"H260": [0.0, 0.0, 0.0], "W58": [0.4, -0.44, 1.75], "W43": [-0.86, -1.49, -0.67], "W38": [1.63, 0.61, -0.64], "W39": [-1.11, 1.34, -0.66], "W54": [0.11, 2.32, 1.6], "W51": [-2.3, 0.29, 1.63], "W42": [1.82, -2.14, -0.6], "W26": [0.4, -0.43, -2.86], "W55": [-2.04, -2.43, 1.6], "W62": [0.63, -3.13, 1.65], "W53": [2.79, 1.62, 1.63], "W36": [-3.48, -0.76, -0.65], "W57": [3.05, -1.1, 1.66], "W35": [1.34, 3.34, -0.62], "W19": [-2.3, 0.28, -2.91], "W22": [0.12, 2.34, -2.9]}}}, "other_minima_without_the_electronic_search": {"r²SCAN": [{"eV_higher": 0.05, "bonded_to": "four W"}]}, "electrons": {"HSE06": {"oxide_edges_nearest_the_defect_in_the_clean_stack_eV": {"valence": -4.03, "conduction": 1.41}, "bader_charges": {"H260": -0.57, "W58": 0.16, "W43": 0.09, "W38": 0.08, "W39": 0.08}, "their_changes_from_the_clean_stack": {"W58": 0.09, "W43": 0.07, "W38": 0.08, "W39": 0.08}, "spin_on_the_near_atoms_muB": 0.0, "shift_of_the_oxide's_bands_eV_by_distance_from_that_interface": {"4 Å": 0.0, "7 Å": 0.01, "10 Å": 0.02, "12 Å": 0.01, "15 Å": 0.01}}, "LAK": {"oxide_edges_nearest_the_defect_in_the_clean_stack_eV": {"valence": -3.38, "conduction": 1.11}, "bader_charges": {"H260": -0.66, "W58": 0.18, "W43": 0.09, "W38": 0.09, "W39": 0.09}, "their_changes_from_the_clean_stack": {"W58": 0.1, "W43": 0.09, "W38": 0.09, "W39": 0.09}, "spin_on_the_near_atoms_muB": 0.0, "shift_of_the_oxide's_bands_eV_by_distance_from_that_interface": {"4 Å": 0.0, "7 Å": 0.01, "10 Å": 0.02, "12 Å": 0.01, "15 Å": 0.01}}, "r²SCAN": {"oxide_edges_nearest_the_defect_in_the_clean_stack_eV": {"valence": -3.26, "conduction": 1.11}, "bader_charges": {"H260": -0.58, "W58": 0.16, "W43": 0.09, "W38": 0.09, "W39": 0.08}, "their_changes_from_the_clean_stack": {"W58": 0.1, "W43": 0.08, "W38": 0.09, "W39": 0.08}, "spin_on_the_near_atoms_muB": 0.0, "shift_of_the_oxide's_bands_eV_by_distance_from_that_interface": {"4 Å": 0.0, "7 Å": 0.01, "10 Å": 0.02, "12 Å": 0.01, "15 Å": 0.01}}, "PBEsol": {"oxide_edges_nearest_the_defect_in_the_clean_stack_eV": {"valence": -2.94, "conduction": 0.68}, "bader_charges": {"H260": -0.52, "W58": 0.13, "W43": 0.09, "W38": 0.08, "W39": 0.08}, "their_changes_from_the_clean_stack": {"W58": 0.09, "W43": 0.08, "W38": 0.08, "W39": 0.08}, "spin_on_the_near_atoms_muB": 0.0, "shift_of_the_oxide's_bands_eV_by_distance_from_that_interface": {"4 Å": 0.0, "7 Å": 0.01, "10 Å": 0.01, "12 Å": 0.01, "15 Å": 0.0}}}, "run_times": ["survey of an interstitial's places with the learned potential PET-MAD (260 atoms): 73 s on 16 vCPUs (AMD EPYC).", "search of the defect's forms with the learned potential PET-MAD (260 atoms): 179 s on 16 vCPUs (AMD EPYC).", "relaxation with r²SCAN, 6 runs (259 to 260 atoms): 66 to 430 s each on 16 vCPUs (AMD EPYC, AMD EPYC 9755).", "single point with r²SCAN, 3 runs (259 to 260 atoms): 133 to 416 s each on 32 vCPUs (AMD EPYC, AMD EPYC 9755).", "relaxations with a learned potential, and not DFT (260 atoms): 5 s on one shared H100.", "relaxation with r²SCAN, 3 runs (260 atoms): 12 to 13 s each on one H100.", "single point with r²SCAN (260 atoms): 37 s on one H100.", "single point with HSE06 (259 atoms): 115 s on one H200.", "single point with HSE06 (260 atoms): 9,820 s on 60 vCPUs (Intel Xeon).", "single point with LAK, 2 runs (259 to 260 atoms): 511 to 1,487 s each on 32 vCPUs (AMD EPYC, AMD EPYC 9755).", "single point with PBEsol, 2 runs (259 to 260 atoms): 203 to 362 s each on 32 vCPUs (AMD EPYC, Intel Xeon)."]}